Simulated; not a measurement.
{"formula": "CaYNi", "space_group": "Cmcm", "property": "electric field gradients and quadrupole couplings", "method": {"name": "r²SCAN", "program": "our DFT code", "known_error": "In our tests on 74 crystals, 83 quadrupole couplings of various elements lay typically 10% from the measured ones, and within 25% four times in five, though small ones can be far off."}, "notes": ["The gradients are for atoms at rest. Vzz is the tensor's principal value of largest size. A coupling is the size of eQVzz/h, for the isotope's tabulated quadrupole moment Q (Stone, IAEA, INDC(NDS)-0833, 2021).", "The gradient at Ni is less sure than the known error says. In our repeats of gradients over 0.3 × 10²¹ V/m² that passed our other checks, our DFT code's and VASP's sizes differed by over a quarter at 17 of 48 sites of Ni and 12 of 44 of Ir, against 4% of all others."], "caution": "Some of these results are doubtful; see the notes after them.", "structure": {"cell": {"a": 3.797, "b": 21.712, "c": 3.962}, "sites": [["Ca", "4c", 0, 0.1849, 0.25], ["Y", "4c", 0, 0.4327, 0.25], ["Ni", "4c", 0, 0.034, 0.25]], "relaxed_in": "r²SCAN", "starting_structure": "a calculated one from the Alexandria database"}, "values": {"sites": {"Ca": {"Vzz_1e21_V_per_m2": 1.42, "asymmetry": 0.76, "Vzz_axis": "along a", "isotope": "43Ca", "quadrupole_coupling_size_MHz": 1.4, "highest_NQR_line_MHz": 0.281}, "Y": {"Vzz_1e21_V_per_m2": 4.48, "asymmetry": 0.43}, "Ni": {"Vzz_1e21_V_per_m2": 4.22, "asymmetry": 0.31, "isotope": "61Ni", "quadrupole_coupling_size_MHz": 16.5, "highest_NQR_line_MHz": 8.4}}}, "ground_state": {"method": "r²SCAN", "program": "our DFT code", "energy_above_hull_meV_per_atom": 26, "magnetic_order": "none"}, "notes_on_the_results": {"notes": ["At Y and Ni, a coarser mesh of k-points may change the gradient by up to a quarter, or by 0.04 × 10²¹ V/m² where it is small."]}, "run_times": {"this_property": ["Our DFT code, r²SCAN single point with electric field gradients, 2 runs (6 atoms): 16 s (1,280 k-points) and 18 s (2,700 k-points) on 16 vCPUs (AMD EPYC)."]}}